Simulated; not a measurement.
{"film": "borophosphosilicate glass with three B and two P to 14 Si", "guest": "Ge", "charge": "0", "method": "Plane-wave PAW DFT in our DFT code, at Γ, in fixed periodic cells with one added atom of the guest. Many starts were proposed by a learned potential, and r²SCAN found every structure here, with a cutoff of 330 eV, coarse grids and a held total spin. Energies are single points at those structures, with a free spin and the program's search for lower electronic states, in r²SCAN, r²SCAN+rVV10 and PBEsol at 570 eV, and in HSE06 and DD-PBE0 at 510 eV. (The cutoffs are smooth, and the program's warnings quote their upper ends, 10% higher.) Another method may prefer another site, spin or path than r²SCAN's. DD-PBE0 is PBE0 with 1/ε∞ of exact exchange, here 0.46. A full shell with a wide gap was tested for a magnetic state only in r²SCAN. There is no spin–orbit coupling, and no thermal or zero-point term. A cell's highest filled and lowest empty Kohn–Sham levels are given where they lie at the guest, shifted for its images, which can put them outside the gap.", "cells": "The film is modelled by 5 periodic cells, with no surface, which were chosen from 12 for a low energy and a wide gap. Each was built from chosen groups, with no dangling bond, by Wooten, Winer and Weaire's bond switching on our own rough springs, at a chosen 2.18 g/cm³, so its chemistry is assumed, and a deposited film has more defects. The learned potential PET-MAD-S 1.6 then relaxed each, with or without a brief anneal, and kept whichever of 40 or more local disturbances lowered it, and r²SCAN+rVV10 relaxed it to zero stress. This record uses 2 of them.", "check_against_measurements": "This film and charge haven't been checked. In the method's main check, which it missed, singly charged ions' barriers in SiO₂ and As₂Se₃ were about a quarter too low. Six looser comparisons were from 56% too low to 31% too high, and four disputed or doubtful measurements were missed by factors of 2 to 9.", "known_errors": "Cells' barriers scatter by a median 21% of their mean. A missed chain leaves a barrier too high, and a missed site too low. Searched twice as hard from another seed, 11 barriers under 2.8 eV moved by a mean of 7% (37% at worst). Higher ones are usually too high: 11 moved by a mean of 12% (39% at worst), mostly downwards. The RPA, at r²SCAN's structures, differed from 113 full shells' barriers by a mean of 4%, and VASP's r²SCAN from 14 barriers by 1%. In cells four times as large, 9 barriers at charge +1 moved by a mean of 1.4%, and 3 other saddles weren't found again. Real films have rarer and deeper traps, and other defects, than a few small cells do.", "film_alone": {"atoms_in_a_cell": {"Si": 28, "B": 6, "P": 4, "O": 75}, "density_g_per_cm3": 2.26, "r²SCAN_permittivity_at_Γ_as_a_median_of_three_cells": {"static": 3.95, "optical": 2.19}, "gap_at_Γ_eV": {"r²SCAN": 5.89, "r²SCAN+rVV10": 5.76, "PBEsol": 5.25, "HSE06": 7.01, "DD-PBE0": 9.91}}, "definitions": "A cell's barrier is the highest top on the lowest chain of hops found that takes the guest from its lowest site to a site at least 10 Å away, and counts from the lowest site. The search, in r²SCAN, pulled the guest from the low sites in many directions, ran elastic bands between some of them, converged the saddles that mattered, and relaxed to both sides of each. The other methods were run only at the first site and r²SCAN's one or two highest tops, so they can miss their own highest. It's that atom's own barrier, with no field and no other defect. The charge is the whole cell's, and the barrier has no correction for its images. The film's strain energy is that of its atoms as they stand, with the guest taken away, over the untouched film. Its lasting change compares the last site with the first, each emptied and relaxed. Two of the film's atoms count as bonded up to 0.33 Å over their covalent radii's sum, unless both are Si, Ge, B or P and they share two or more N, O or C neighbours. A bond is listed as broken or made only if their distance also changes by over 0.5 Å, and a metal's contacts with metals, Si or Ge aren't listed.", "this_charge's_mean_energy_over_the_stablest_at_mid-gap_eV": {"r²SCAN": 0.0, "HSE06": 0.0}, "mean_barrier_eV": {"r²SCAN": 3.13, "r²SCAN+rVV10": 3.1, "PBEsol": 2.95, "HSE06": 3.23, "DD-PBE0": 3.32}, "methods_spread_percent_of_r²SCAN's": 12, "methods_agree_on_the_cells'_order": true, "rates": {"about": "log₁₀ of the rate a second of such a move, from each method's mean barrier, with an assumed prefactor of 10¹³ a second, no field, and the film and the charge unchanged. An error of 0.2 eV is 1.5 powers of ten at 400 °C.", "100 °C": {"r²SCAN": -29.3, "r²SCAN+rVV10": -28.9, "PBEsol": -26.8, "HSE06": -30.6, "DD-PBE0": -31.8, "r²SCAN's_slowest_and_fastest_cells": [-36.2, -22.4]}, "400 °C": {"r²SCAN": -10.4, "r²SCAN+rVV10": -10.2, "PBEsol": -9.1, "HSE06": -11.2, "DD-PBE0": -11.9, "r²SCAN's_slowest_and_fastest_cells": [-14.3, -6.6]}}, "by_cell": {"cell 1": {"search": "8 paths that a learned potential proposed, 486 pulls (120 of them drawing together atoms of the film that had lost a bond) and 15 bands met 280 sites and 56 converged saddles, in 32,519 force calls, of which the last 383 gained little or nothing.", "barrier_eV": {"r²SCAN": 2.62, "r²SCAN+rVV10": 2.56, "PBEsol": 2.38, "HSE06": 2.76, "DD-PBE0": 2.98}, "r²SCAN": {"lowest_site": {"film's_bonds_changed": {"broken": {"Si–O": 2, "P–O": 1}, "made": {"Si–O": 2}}, "neighbours_Å": "O 1.86, O 1.87, O 2.08", "guest's_Bader_charge_e": 1.41, "cell's_moment_μB": 0, "highest_filled_level": {"over_the_film's_valence_edge_eV": 1.16, "share_on_the_guest": 0.49}, "film's_strain_energy_eV": 7.35, "atoms_within_3.6_Å_of_the_guest_xyz": "O 1.70 0.69 -0.31; O 0.68 -1.15 1.31; O 0.23 -1.49 -1.44; O -0.19 2.21 1.81; B 2.60 1.04 0.61; O 0.34 1.08 -2.91; Si 1.34 -2.58 1.14; P -0.13 -2.92 -1.23; B -0.86 1.66 -2.66; O 2.24 1.58 1.86; O -0.91 2.69 -1.76; O 0.49 -3.52 0.05; O -2.62 2.33 0.64"}, "highest_top": {"distance_from_the_lowest_site_Å": 9.6, "film's_bonds_changed_since_then": {"broken": {"Si–O": 2, "P–O": 1}, "made": {"Si–O": 3, "P–O": 1}}, "neighbours_Å": "O 1.69", "guest's_Bader_charge_e": 1.38, "cell's_moment_μB": 0, "lowest_empty_level": {"over_the_film's_valence_edge_eV": 4.23, "share_on_the_guest": 0.64}, "film's_strain_energy_eV": 7.19, "atoms_within_3.6_Å_of_the_guest_xyz": "O -1.07 1.27 -0.30; O -0.86 -0.75 -2.23; O -1.58 -2.34 -0.70; O 1.03 0.90 -2.57; O 2.07 -1.27 -1.62; O -1.16 -0.69 2.64; O 0.57 2.92 -0.19; O 1.05 -1.94 2.12; B -1.58 -1.89 -1.98; Si -1.19 2.98 -0.09; Si -0.38 0.47 -3.23; Si 2.45 0.15 -2.31; O -3.13 0.61 1.47"}, "hops": [{"top_eV": 2.27, "neighbours_at_the_top_Å": "O 1.82, O 2.01, O 2.09", "next_site_eV": 1.12, "neighbours_there_Å": "O 1.77, O 1.86", "guest_moves_Å": 2.0, "film's_largest_move_Å": 4.9, "lesser_sites_passed": 3}, {"top_eV": 2.26, "top_is": "the highest point of a pull or a band, as no saddle converged", "neighbours_at_the_top_Å": "O 1.74, O 2.16, O 2.36", "next_site_eV": 0.72, "neighbours_there_Å": "O 1.82, O 1.85", "guest_moves_Å": 2.3, "film's_largest_move_Å": 3.6, "lesser_sites_passed": 1}, {"top_eV": 1.97, "top_is": "the highest point of a pull or a band, as no saddle converged", "neighbours_at_the_top_Å": "O 1.81, O 2.38, P 2.44", "next_site_eV": 1.06, "neighbours_there_Å": "O 1.73, P 2.61", "guest_moves_Å": 4.8, "film's_largest_move_Å": 2.7, "lesser_sites_passed": 5}, {"top_eV": 2.43, "neighbours_at_the_top_Å": "O 1.72, O 1.98", "next_site_eV": 0.35, "neighbours_there_Å": "O 1.78, O 1.82", "guest_moves_Å": 1.4, "film's_largest_move_Å": 3.1, "lesser_sites_passed": 1}, {"top_eV": 2.04, "top_is": "the highest point of a pull or a band, as no saddle converged", "neighbours_at_the_top_Å": "O 1.80, O 2.26, O 2.35", "next_site_eV": 0.82, "neighbours_there_Å": "O 1.79, O 1.92, O 2.38", "guest_moves_Å": 2.9, "film's_largest_move_Å": 2.4, "lesser_sites_passed": 2}, {"top_eV": 2.62, "neighbours_at_the_top_Å": "O 1.69", "next_site_eV": 0.69, "neighbours_there_Å": "O 1.80, O 1.81", "guest_moves_Å": 2.5, "film's_largest_move_Å": 2.4, "lesser_sites_passed": 2}], "film's_bonds_changed_at_the_end": {"broken": {"Si–O": 3, "P–O": 1}, "made": {"Si–O": 3, "P–O": 1}}, "lasting_change_in_the_film_eV": 0.02}}, "cell 2": {"search": "8 paths that a learned potential proposed, 271 pulls (45 of them drawing together atoms of the film that had lost a bond) and 14 bands met 129 sites and 37 converged saddles, in 18,646 force calls, of which the last 7,998 gained little or nothing.", "barrier_eV": {"r²SCAN": 3.64, "r²SCAN+rVV10": 3.63, "PBEsol": 3.53, "HSE06": 3.69, "DD-PBE0": 3.66}, "r²SCAN": {"lowest_site": {"film's_bonds_changed": {"broken": {"P–O": 1}}, "neighbours_Å": "O 1.84, O 1.87, O 2.12", "guest's_Bader_charge_e": 1.41, "cell's_moment_μB": 0, "highest_filled_level": {"over_the_film's_valence_edge_eV": 1.82, "share_on_the_guest": 0.14}, "film's_strain_energy_eV": 6.32, "atoms_within_3.6_Å_of_the_guest_xyz": "O 1.39 0.37 -1.14; O -0.86 1.61 -0.37; O -0.95 -1.12 -1.52; Si 2.03 -0.23 -2.44; P -0.28 -2.05 -2.49; P -0.66 2.94 -1.21; O 1.17 -1.63 -2.82; O -2.90 -1.37 1.45; O 0.97 3.06 -1.44; O 0.43 -1.77 3.02; O -1.21 0.30 3.32"}, "highest_top": {"distance_from_the_lowest_site_Å": 8.5, "film's_bonds_changed_since_then": {"broken": {"B–O": 1}, "made": {"P–O": 1}}, "neighbours_Å": "O 1.79, B 2.11", "guest's_Bader_charge_e": 0.95, "cell's_moment_μB": 0.0, "guest's_Hirshfeld_moment_μB": 0.02, "highest_filled_level": {"over_the_film's_valence_edge_eV": 2.32, "share_on_the_guest": 0.41}, "lowest_empty_level": {"over_the_film's_valence_edge_eV": 3.81, "share_on_the_guest": 0.55}, "film's_strain_energy_eV": 6.56, "atoms_within_3.6_Å_of_the_guest_xyz": "O -1.22 -0.01 1.31; B -0.84 1.69 -0.94; O 1.08 -2.74 -0.01; O -0.38 1.94 -2.22; O -1.47 2.65 -0.20; O 2.96 -0.88 0.26; Si -1.36 0.68 2.74; O 1.43 -1.61 2.30; O 0.60 -0.56 -3.05; Si 2.20 -2.11 0.97; O 2.75 1.73 -0.44; Si -0.32 0.74 -3.34"}, "hops": [{"top_eV": 2.76, "neighbours_at_the_top_Å": "O 1.78, O 1.99, P 2.42", "next_site_eV": 0.42, "neighbours_there_Å": "O 1.84, O 2.06, P 2.48", "guest_moves_Å": 0.4, "film's_largest_move_Å": 1.9, "lesser_sites_passed": 1}, {"top_eV": 3.38, "neighbours_at_the_top_Å": "O 2.17, Si 2.78", "next_site_eV": 2.32, "neighbours_there_Å": "O 2.15, O 2.19, Si 2.57", "guest_moves_Å": 1.2, "film's_largest_move_Å": 1.7, "lesser_sites_passed": 1}, {"top_eV": 2.95, "neighbours_at_the_top_Å": "O 2.08, Si 2.77", "next_site_eV": 1.8, "neighbours_there_Å": "O 1.81, Si 2.43", "guest_moves_Å": 2.7, "film's_largest_move_Å": 1.4}, {"top_eV": 2.6, "neighbours_at_the_top_Å": "none (the nearest is O at 2.65)", "next_site_eV": 2.67, "neighbours_there_Å": "O 1.80, Si 2.45", "guest_moves_Å": 3.4, "film's_largest_move_Å": 2.0, "lesser_sites_passed": 1}, {"top_eV": 2.75, "neighbours_at_the_top_Å": "O 2.22", "next_site_eV": 2.01, "neighbours_there_Å": "O 1.81, Si 2.50", "guest_moves_Å": 5.6, "film's_largest_move_Å": 1.3, "lesser_sites_passed": 2}, {"top_eV": 3.64, "neighbours_at_the_top_Å": "O 1.79, B 2.11", "next_site_eV": 3.11, "neighbours_there_Å": "B 2.08, O 2.26, O 2.34", "guest_moves_Å": 5.3, "film's_largest_move_Å": 1.2, "lesser_sites_passed": 3}], "film's_bonds_changed_at_the_end": {"made": {"P–O": 1}}, "lasting_change_in_the_film_eV": 0.0}}}, "doubts": ["Some of these results are doubtful; see the notes after them."], "notes_on_the_results": {"doubts": ["The search in cell 1 was still finding lower chains or sites near its end."]}, "run_times": ["further relaxations at one charge, in r²SCAN at the searches' cutoff, in our DFT code, 2 runs (114 atoms): 129 to 132 s each on one H100.", "a stretch of the search for hops, in r²SCAN at the searches' cutoff, in our DFT code, 4 runs (114 atoms): 361 to 2,914 s each on one H100.", "searches for saddles and their ends with a learned potential, and not DFT, 4 runs (114 atoms): 435 to 640 s each on one shared H100.", "saddles from proposed paths, in r²SCAN at the searches' cutoff, in our DFT code, 2 runs (114 atoms): 309 to 317 s each on one H100.", "bands that could complete a lower chain, in r²SCAN at the searches' cutoff, in our DFT code (114 atoms): 53 s on one H100.", "single points in r²SCAN, with the search for lower states, in our DFT code, 7 runs (113 to 114 atoms): 123 to 1,171 s each on 8 vCPUs (AMD EPYC 9755).", "single points in r²SCAN, then r²SCAN+rVV10, then PBEsol, with the search for lower states, in our DFT code, 5 runs (114 atoms): 164 to 878 s each on 8 vCPUs (AMD EPYC 9755).", "single points in HSE06, then DD-PBE0, with the search for lower states, in our DFT code, 5 runs (114 atoms): 28 to 35 s each on one H100.", "relaxations of the film with the guest taken out, in r²SCAN at the searches' cutoff, in our DFT code, 2 runs (113 atoms): 412 to 432 s each on 4 vCPUs (AMD EPYC 9755)."]}